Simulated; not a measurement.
{"material": "amorphous SiO₂/largely crystalline HfO₂ with an oxide layer of 75% B and 25% Tm", "family": "dipole layers between amorphous silica and largely crystalline hafnia", "design": {"dopant": "Tm", "codopant": "B", "share": 75}, "added_cations_1e14_per_cm2": {"B": 5.44, "Tm": 1.81}, "method": "Learned potentials made this structure. NEP89 quenched the two films, and PET-MAD relaxed them, and then, with every mass set to 25 u, melted the middle of the stack at 5000 K, held it at 3200 K for 4.5 ps, cooled it to 1400 K in 9 ps and then to 100 K, and relaxed it. r²SCAN in our DFT code at 500 eV (PAW, Γ point, dipole correction) then relaxed it for up to 12 steps, towards 0.12 eV/Å. Atoms tagged 0 stayed where the potentials put them, and those tagged 2 moved as one body. The undoped stacks' and crystalline oxides' values were calculated beforehand in our DFT code, with the same PAW files. A threshold shift is the vacuum step of a blank, which is the same stack with a layer of HfO₂, less this stack's. The learned potential is poor for open 4f shells, so it melted Lu in place of Tm, and only the DFT relaxation tells the two apart. There Tm is trivalent, with its 4f electrons held in the core, so their levels are left out of the gap.", "check_against_measurements": "This method missed its check: for six elements, differences between mean shifts were 0.32 V off, where 0.25 was allowed and predicting no change gives 0.44. That supports a large change's direction, and not its size. The other quantities are unchecked. No measured shift was compared for B. No measured shift was compared for Tm.", "limits": "There is no silicon channel, gate metal or fixed charge, and the layer was put at the interface by hand. The potentials have no explicit long-range electrostatics. PET-MAD's energies favour large dipoles more than r²SCAN's do, so it probably exaggerates differences between layers. The slab's free faces can set its gap. The melt's height is fixed by an assumed volume for each oxide, which the added thickness mostly repeats.", "note": "This is one small glass. Its step scatters from glass to glass by 0.6 to 1.2 V, depending on the layer, so only the mean of many is a prediction. A state's shares are as our DFT code divides it among the atoms, and another division would give other shares.", "caution": "Some of these results are doubtful; see the notes after them.", "zero_of_the_shifts": "The blank only adds HfO₂ to HfO₂, which should shift nothing, yet its vacuum step lies 0.26 ± 0.05 V from that of the stack with no layer, for an unknown cause. So the zero of these shifts is unsure by about that much, and those from the blank were mostly more negative than the measured ones. This layer's mean shift is negative from the blank and positive from the stack with no layer, so the calculation doesn't show which way it moves a threshold.", "threshold_shift_of_all_cells_V": {"mean": -0.228, "standard_error": 0.086, "cells": 127, "mean_from_the_stack_with_no_layer": 0.036}, "r2SCAN": {"vacuum_step_hafnia_less_silica_eV": -1.075, "slab_gap_eV": 4.332, "highest_filled_state_shares": {"O": 0.95, "Si": 0.03, "Hf": 0.01, "B": 0.0, "Tm": 0.01}, "lowest_empty_state_shares": {"O": 0.45, "Si": 0.0, "Hf": 0.54, "B": 0.01, "Tm": 0.0}, "threshold_shift_V": 0.341, "largest_force_left_eV_per_angstrom": 0.097, "dopants": {"B": {"effective_coordination_number": 2.92, "oxygen_bond_angstrom": 1.369, "share_of_its_oxygens_on_Si": 0.31, "share_of_its_oxygens_on_Hf": 0.56}, "Tm": {"effective_coordination_number": 4.51, "oxygen_bond_angstrom": 2.183, "share_of_its_oxygens_on_Si": 0.38, "share_of_its_oxygens_on_Hf": 0.38}}, "Si_O_Si_bridges": 42, "oxygens_on_one_Si": 12, "O_O_bonds": 0}, "structure_from_the_learned_potentials": {"cell_angstrom": [10.5, 10.5, 29.0], "elements": "O O Si O O O O O O O Si O O O Si Si O O Si Si O O Si Si O O Si O Si Si O Si Si Si Si Si O Si Si O Si O Si O O O O O Si O O O O O O Si O O O O O O O Si O O Si O O O O O O Hf Hf Hf O O O Hf O O O O O Hf O O O Hf Hf Hf O O O Hf O O O O O Hf O O O O O O O Hf O O O O Hf O Hf O O Hf Hf O O O Hf O O O O O Hf O Hf Hf Hf Hf O Hf O O O Hf O Hf O O O B O O Tm B B O B B O B O O O O Tm O", "tags": "10100010110100101111011010000011100011111111101011110000100000100001011122112221211122111112122221211212212122121111121221112222222111121112222111111111111111111111", "positions_angstrom": [[8.165, 8.727, 10.141], [10.096, 2.97, 6.25], [1.347, 9.925, 11.443], [10.276, 7.886, 8.373], [8.275, 9.634, 7.73], [0.673, 5.413, 7.492], [8.646, 5.188, 10.355], [6.567, 9.819, 5.585], [1.169, 6.379, 9.963], [1.304, 0.64, 12.482], [7.968, 6.648, 6.599], [4.516, 7.223, 14.951], [10.433, 0.871, 7.794], [6.603, 4.826, 8.591], [7.155, 8.031, 11.225], [10.237, 1.318, 6.24], [4.709, 4.478, 13.291], [8.526, 3.492, 13.315], [7.639, 2.917, 12.082], [1.676, 4.993, 10.612], [8.426, 7.992, 5.743], [3.633, 2.76, 11.341], [8.89, 4.606, 14.474], [3.906, 7.888, 8.149], [3.754, 7.439, 12.425], [9.047, 0.356, 5.615], [1.273, 0.52, 8.625], [5.052, 3.951, 6.769], [8.095, 9.594, 6.117], [8.754, 8.41, 8.682], [7.791, 5.726, 14.233], [4.181, 8.531, 11.295], [3.132, 2.78, 9.8], [2.573, 0.771, 6.086], [4.541, 2.48, 7.22], [5.128, 10.182, 6.25], [3.014, 9.674, 11.522], [3.441, 3.841, 12.595], [9.605, 8.474, 13.066], [8.164, 7.981, 12.496], [7.029, 5.138, 10.178], [5.781, 8.891, 11.556], [3.229, 7.585, 13.988], [2.608, 4.284, 9.488], [2.51, 5.057, 11.979], [2.347, 10.496, 7.521], [6.628, 3.948, 11.259], [4.578, 6.407, 8.0], [9.51, 3.814, 10.238], [0.42, 4.034, 10.956], [6.55, 6.596, 10.73], [8.74, 2.557, 10.919], [7.896, 7.128, 8.168], [5.435, 1.147, 6.932], [3.135, 2.264, 6.424], [9.962, 4.317, 7.212], [6.895, 1.585, 12.652], [4.354, 2.448, 8.827], [2.32, 7.533, 7.91], [6.473, 6.124, 6.242], [8.878, 5.3, 6.489], [1.109, 0.936, 5.405], [4.089, 8.252, 9.71], [0.96, 6.769, 8.385], [9.624, 3.639, 8.659], [4.681, 8.892, 7.135], [5.628, 5.337, 7.392], [1.907, 1.793, 9.413], [3.78, 10.468, 5.326], [0.269, 8.805, 11.976], [2.562, 2.924, 13.632], [0.965, 10.013, 9.857], [5.696, 5.678, 21.663], [6.95, 2.176, 23.245], [2.862, 0.596, 13.772], [5.764, 2.103, 19.521], [8.419, 5.68, 21.85], [5.696, 2.177, 21.663], [5.658, 0.427, 23.62], [5.654, 9.242, 19.349], [5.657, 7.433, 23.619], [4.246, 0.456, 19.838], [9.604, 1.822, 17.428], [6.814, 0.349, 19.871], [0.404, 3.929, 23.611], [9.535, 7.428, 22.138], [2.614, 2.023, 19.099], [6.847, 7.592, 19.376], [7.071, 7.368, 16.415], [0.375, 5.787, 19.494], [8.311, 0.45, 18.397], [6.953, 9.175, 23.245], [9.809, 4.113, 19.812], [3.171, 2.179, 21.859], [5.699, 9.173, 21.661], [9.533, 3.928, 22.137], [0.404, 0.428, 23.612], [4.879, 2.542, 17.739], [8.42, 9.177, 21.851], [4.796, 3.914, 19.991], [6.683, 9.854, 17.646], [4.283, 7.431, 22.149], [9.724, 7.421, 20.042], [8.1, 7.426, 23.668], [2.845, 3.928, 23.671], [1.347, 7.646, 18.592], [5.657, 3.931, 23.62], [1.273, 3.777, 17.294], [8.098, 3.928, 23.663], [1.696, 9.177, 23.245], [7.387, 5.194, 18.529], [0.403, 7.428, 23.612], [4.371, 7.444, 20.017], [8.536, 0.661, 15.773], [3.03, 3.756, 18.255], [3.595, 3.697, 16.23], [5.796, 5.722, 19.514], [0.447, 5.672, 21.655], [4.86, 0.726, 13.611], [1.697, 5.676, 23.243], [6.952, 5.678, 23.244], [9.738, 5.875, 17.795], [7.516, 2.46, 18.674], [1.978, 6.539, 14.334], [9.534, 0.429, 22.139], [3.168, 9.181, 21.859], [2.844, 0.429, 23.674], [3.169, 5.68, 21.857], [0.443, 2.176, 21.657], [8.1, 0.427, 23.666], [4.285, 0.429, 22.15], [9.583, 0.283, 19.948], [8.907, 3.864, 17.95], [0.297, 9.196, 19.506], [8.282, 7.276, 17.943], [4.285, 3.931, 22.148], [4.385, 8.683, 17.706], [1.658, 2.983, 15.468], [0.067, 5.041, 14.366], [0.446, 9.174, 21.657], [8.417, 2.178, 21.851], [1.698, 2.178, 23.243], [2.843, 7.428, 23.672], [3.251, 7.178, 18.41], [6.902, 10.314, 14.323], [2.012, 10.219, 19.312], [4.49, 5.644, 17.964], [0.614, 6.318, 14.22], [8.797, 4.018, 15.979], [9.258, 9.787, 13.979], [5.823, 5.414, 14.768], [6.187, 0.763, 13.489], [2.87, 0.744, 19.383], [5.978, 3.651, 15.893], [9.586, 1.554, 16.064], [8.279, 10.426, 14.638], [10.248, 7.355, 14.029], [4.903, 3.255, 16.523], [2.45, 1.198, 15.572], [2.32, 5.377, 19.26], [2.868, 9.134, 14.289], [9.317, 9.094, 18.0], [5.704, 8.841, 15.973], [10.422, 2.034, 15.164]]}, "structure_after_r2SCAN": {"cell_angstrom": [10.5, 10.5, 29.0], "elements": "O O Si O O O O O O O Si O O O Si Si O O Si Si O O Si Si O O Si O Si Si O Si Si Si Si Si O Si Si O Si O Si O O O O O Si O O O O O O Si O O O O O O O Si O O Si O O O O O O Hf Hf Hf O O O Hf O O O O O Hf O O O Hf Hf Hf O O O Hf O O O O O Hf O O O O O O O Hf O O O O Hf O Hf O O Hf Hf O O O Hf O O O O O Hf O Hf Hf Hf Hf O Hf O O O Hf O Hf O O O B O O Tm B B O B B O B O O O O Tm O", "tags": "10100010110100101111011010000011100011111111101011110000100000100001011122112221211122111112122221211212212122121111121221112222222111121112222111111111111111111111", "positions_angstrom": [[8.126, 8.774, 10.112], [10.096, 2.97, 6.25], [1.289, 10.017, 11.418], [10.276, 7.886, 8.373], [8.275, 9.634, 7.73], [0.673, 5.413, 7.492], [8.607, 5.202, 10.362], [6.567, 9.819, 5.585], [1.114, 6.366, 9.956], [1.196, 0.776, 12.4], [7.968, 6.648, 6.599], [4.273, 7.368, 14.807], [10.433, 0.871, 7.794], [6.603, 4.826, 8.591], [7.098, 8.135, 11.208], [10.237, 1.318, 6.24], [4.683, 4.633, 13.233], [8.36, 3.563, 13.203], [7.459, 2.979, 11.998], [1.605, 4.97, 10.585], [8.426, 7.992, 5.743], [3.685, 2.824, 11.305], [8.68, 4.795, 14.23], [3.906, 7.888, 8.149], [3.552, 7.567, 12.311], [9.047, 0.356, 5.615], [1.273, 0.52, 8.625], [5.052, 3.951, 6.769], [8.095, 9.594, 6.117], [8.754, 8.41, 8.682], [7.631, 5.921, 13.851], [4.099, 8.658, 11.245], [3.127, 2.785, 9.787], [2.573, 0.771, 6.086], [4.541, 2.48, 7.22], [5.128, 10.182, 6.25], [2.971, 9.841, 11.453], [3.463, 3.943, 12.521], [9.524, 8.651, 13.083], [8.083, 8.22, 12.488], [6.992, 5.212, 10.16], [5.7, 8.966, 11.542], [3.01, 7.726, 13.856], [2.528, 4.254, 9.455], [2.478, 5.104, 11.913], [2.347, 10.496, 7.521], [6.494, 4.026, 11.178], [4.578, 6.407, 8.0], [9.438, 3.808, 10.234], [0.351, 4.013, 10.965], [6.542, 6.683, 10.71], [8.587, 2.576, 10.867], [7.896, 7.128, 8.168], [5.435, 1.147, 6.932], [3.135, 2.264, 6.424], [9.962, 4.317, 7.212], [6.616, 1.712, 12.583], [4.354, 2.448, 8.827], [2.32, 7.533, 7.91], [6.473, 6.124, 6.242], [8.878, 5.3, 6.489], [1.109, 0.936, 5.405], [4.06, 8.328, 9.68], [0.96, 6.769, 8.385], [9.624, 3.639, 8.659], [4.681, 8.892, 7.135], [5.628, 5.337, 7.392], [1.925, 1.76, 9.441], [3.78, 10.468, 5.326], [0.242, 8.901, 12.028], [2.537, 3.008, 13.496], [0.898, 10.013, 9.837], [5.137, 6.076, 21.353], [6.392, 2.574, 22.935], [2.687, 0.803, 13.742], [5.266, 2.464, 19.256], [7.86, 6.078, 21.54], [5.138, 2.575, 21.352], [5.1, 0.826, 23.309], [5.122, 9.617, 19.017], [5.098, 7.831, 23.309], [3.713, 0.838, 19.541], [9.183, 2.24, 17.258], [6.289, 0.707, 19.538], [-0.155, 4.327, 23.301], [8.977, 7.827, 21.828], [2.118, 2.455, 18.829], [6.317, 7.979, 19.075], [6.664, 7.667, 16.093], [-0.112, 6.199, 19.208], [7.806, 0.825, 18.084], [6.394, 9.573, 22.935], [9.307, 4.515, 19.532], [2.613, 2.578, 21.549], [5.141, 9.572, 21.351], [8.975, 4.327, 21.827], [-0.154, 0.826, 23.302], [4.385, 2.774, 17.479], [7.862, 9.576, 21.541], [4.279, 4.308, 19.67], [6.222, 10.168, 17.323], [3.724, 7.83, 21.839], [9.181, 7.816, 19.731], [7.542, 7.825, 23.358], [2.287, 4.327, 23.361], [0.852, 8.037, 18.364], [5.099, 4.329, 23.31], [0.932, 4.161, 16.915], [7.54, 4.327, 23.353], [1.137, 9.576, 22.934], [6.873, 5.59, 18.248], [-0.155, 7.827, 23.302], [3.821, 7.842, 19.689], [8.284, 0.929, 15.636], [2.618, 4.149, 17.952], [3.282, 4.025, 15.936], [5.274, 6.125, 19.215], [-0.112, 6.071, 21.345], [4.746, 0.726, 13.808], [1.138, 6.074, 22.933], [6.394, 6.077, 22.934], [9.249, 6.254, 17.527], [7.012, 2.835, 18.414], [1.775, 6.67, 14.176], [8.976, 0.828, 21.829], [2.61, 9.579, 21.549], [2.286, 0.827, 23.364], [2.611, 6.078, 21.547], [-0.115, 2.575, 21.347], [7.542, 0.825, 23.356], [3.726, 0.828, 21.84], [9.038, 0.657, 19.656], [8.378, 4.239, 17.726], [-0.21, 9.606, 19.211], [7.806, 7.667, 17.683], [3.727, 4.329, 21.838], [3.896, 9.064, 17.377], [1.355, 3.288, 15.184], [-0.113, 5.161, 14.148], [-0.113, 9.572, 21.347], [7.858, 2.576, 21.54], [1.139, 2.576, 22.933], [2.285, 7.827, 23.362], [2.742, 7.563, 18.059], [6.854, 10.383, 14.143], [1.474, 10.656, 18.977], [4.018, 6.04, 17.647], [0.417, 6.456, 14.111], [8.443, 4.359, 15.756], [9.235, 9.972, 14.01], [5.742, 5.701, 14.731], [6.049, 0.843, 13.466], [2.356, 1.164, 19.07], [5.701, 3.874, 15.803], [9.276, 1.9, 15.924], [8.176, 10.59, 14.553], [10.052, 7.501, 14.079], [4.541, 3.52, 16.299], [2.075, 1.446, 15.442], [1.824, 5.764, 18.914], [2.7, 9.284, 14.208], [8.845, 9.477, 17.703], [5.252, 9.2, 15.637], [10.112, 2.34, 15.006]]}, "notes_on_the_results": {"known_limit": "Where our DFT code holds a lanthanide's 4f shell in the core, it uses pslibrary's PAW files with an added f projector. That projector was set by agreement with VASP, so a repeat in VASP isn't wholly independent. "}, "run_times": ["melt and quench of 2 cells with the learned potential PET-MAD, 64 runs (164 atoms): 2,099 to 4,952 s each on 4 vCPUs (AMD EPYC, Intel Xeon).", "r²SCAN relaxation in our DFT code, 128 runs (164 atoms): 104 to 811 s each on 16 vCPUs (AMD EPYC, Intel Xeon).", "HSE06 single point in our DFT code, 4 runs (164 atoms): 453 to 1,046 s each on 16 vCPUs (AMD EPYC, Intel Xeon)."]}